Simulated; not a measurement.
{"formula": "NiPd3Pt4", "space_group": "C2/m", "property": "plasma frequency and Fermi velocity", "method": {"name": "r²SCAN", "program": "The DFT code and BoltzTraP2 26.3.1", "known_error": "In our tests on 28 metals, its plasma frequencies missed the measured ones by 13% in the median and were mostly too high, most of all in the magnets Fe and FeSn, at 1.7 and 2.6 times the measured."}, "notes": ["The sums over the Fermi surface are at 300 K, without spin–orbit coupling. The plasma frequency is Drude's, unscreened. All electrons are taken to have one mean free path λ, which isn't calculated. Correlations that make electrons heavier are left out.", "These are the figures of the magnetic order that is given, and can change much with that order.", "The remaining notes are on the crystal's structure and ground state.", "r²SCAN can give a metal moments that are too large, or that the real one lacks, and can choose the wrong order."], "caution": "Some of these results are doubtful; see the notes after them.", "values": {"plasma_frequency_eV": 4.87, "rms_fermi_velocity_1e5_m_per_s": 3.24, "resistivity_times_mean_free_path_1e-16_ohm_m2": 8.2, "lowest_plasma_frequency_eV": 4.41, "highest_plasma_frequency_eV": 5.19, "resistivity_times_mean_free_path_along_best_axis_1e-16_ohm_m2": 7.26, "resistivity_times_mean_free_path_along_worst_axis_1e-16_ohm_m2": 9.68, "spin_polarisation_of_current_percent": 19}, "structure": {"cell": {"a": 8.737, "b": 3.872, "c": 7.775, "beta": 116.67}, "sites": [["Ni", "2a", 0, 0, 0], ["Pd", "2c", 0, 0, 0.5], ["Pd", "4i", 0.4985, 0, 0.7551], ["Pt", "4i", 0.247, 0, 0.368], ["Pt", "4i", 0.2516, 0, 0.8789]], "relaxed_in": "r²SCAN", "starting_structure": "a calculated one from the Alexandria database"}, "ground_state": {"method": "r²SCAN", "program": "dft", "energy_above_hull_meV_per_atom": 28, "magnetic_order": "ferromagnetic"}, "notes_on_the_results": {"notes": ["The plasma frequency is 5.19 eV along b, 4.98 at 16° from c and 4.41 at 16° from the normal to the bc plane, with a root mean square of 4.87.", "The resistivity times λ is 7.26 × 10⁻¹⁶ Ω m² along b, 8.02 at 15° from c and 9.68 at 15° from the normal to the bc plane, with a harmonic mean of 8.20.", "The mean plasma frequency is 3.75 eV for the majority spin and 3.11 eV for the minority spin, which add in squares. In these sums the two spins have 0.51 and 0.77 states per eV and atom, with root-mean-square velocities of 3.95 and 2.66 × 10⁵ m/s. With one relaxation time, the current's spin polarisation is 19%, in favour of the majority spin.", "These figures aren't quite converged: between the two densest k-meshes that were used, the lowest, the middle and the highest plasma frequency differ by 0.14, 0.23 and 0.21 eV, and their root mean square by 4%.", "A check of the slopes at some points suggests that the interpolation makes the plasma frequency about 3% too low."]}, "run_times": {"this_property": ["r²SCAN single point with band energies, 41 runs (8 atoms, 960 k-points, spin-polarised): from 27 s (bands at 474 k-points) to 53 s (bands at 320 k-points) on 16 vCPUs, summing to 29 min.", "BoltzTraP2, band interpolation and Boltzmann transport, 3 runs (8 atoms): from 10 s (18 bands, 163 irreducible k-points) to 25 s (19 bands, 1,363 irreducible k-points) on 4 vCPUs (AMD EPYC), summing to 52 s.", "BoltzTraP2, band interpolation and Boltzmann transport, 2 runs (8 atoms, 20 bands): 53 s (3,727 irreducible k-points) and 6.6 min (10,918 irreducible k-points) on 32 vCPUs (AMD EPYC).", "Together these used 12 vCPU-hours."]}}